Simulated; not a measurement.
{"formula": "Co23B6", "space_group": "Fm-3m", "property": "Bader charges", "method": {"name": "r²SCAN, with Bader's analysis of the density", "program": "our DFT code", "known_error": "In our tests on over 100 crystals, our DFT code's and VASP's mean charges of an element differed by 0.01 e in the median, and by about 0.3 e at most, in perchlorates, where our DFT code's match a calculation with all the electrons."}, "notes": ["Sites are numbered by element in the order of the structure's list, and are given only where an element's atoms differ by 0.05 e or more.", "A Bader charge is not an oxidation state: in a salt it's usually smaller, and in an alloy it also counts how the atoms share the space.", "Our own script averages the atoms' charges, and gives any maximum of the density on a bond between two like atoms of a non-metal or metalloid to those atoms.", "Electrons between the atoms, as in an electride, count as an atom's unless the density has a maximum there.", "The remaining notes are on the crystal's structure and ground state.", "r²SCAN puts the magnetic metals Cr, Fe and Co too low in energy beside many of their compounds, so one that has been made can seem unstable, most of all where that element is among its competing phases.", "r²SCAN can give a metal moments that are too large, or that the real one lacks, and can choose the wrong order."], "structure": {"cell": {"a": 10.373}, "sites": [["Co", "4a", 0, 0, 0], ["Co", "8c", 0.25, 0.25, 0.25], ["Co", "32f", 0.3798, 0.3798, 0.3798], ["Co", "48h", 0, 0.1706, 0.1706], ["B", "24e", 0.2759, 0, 0]], "relaxed_in": "r²SCAN", "starting_structure": "a measured one from the Crystallography Open Database"}, "values": {"mean_charges_e": {"Co": 0.13, "B": -0.48}, "charges_of_unlike_sites_e": {"Co1": 0.28, "Co2": 0.29, "Co3": 0.1, "Co4": 0.1}, "mean_basin_volumes_Å3": {"Co": 10.2, "B": 7.4}}, "ground_state": {"method": "r²SCAN", "program": "our DFT code", "energy_above_hull_meV_per_atom": 34, "magnetic_order": "ferromagnetic"}, "run_times": {"this_property": ["Our DFT code, r²SCAN single point with Bader charges (29 atoms, 7×7×7 k-mesh, spin-polarised): 80 s on 16 vCPUs (AMD EPYC)."]}}